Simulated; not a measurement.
{"formula": "HgZnTe2", "space_group": "Pmn2_1", "property": "lattice thermal conductivity", "of": {"temperature_K": 300}, "method": {"name": "the phonons' Boltzmann equation with three-phonon, four-phonon and isotope scattering, and wave-like tunnelling between branches, on forces from r²SCAN+rVV10", "program": "The DFT code, phono3py 4.13 and FourPhonon 1.3, with our own scripts for the force constants", "known_error": "In our test of r²SCAN near 300 K on 44 crystals that are bonded in three dimensions, it lay typically 13% above single crystals' measured values and 50% above polycrystals', and one in ten was off by a factor of 2."}, "notes": ["Hg and Zn are ordered here on sites with like surroundings, over which a real sample may mix them at random. The conductivity is the ordered model's. Scattering by disorder is left out, so the disordered alloy's may be several times lower, above all where it mixes unlike masses.", "The conductivity is a mean over directions, for the perfect lattice as it is at 0 K, whether or not that survives to this temperature.", "The force constants were fitted to the forces in 178 randomly displaced supercells, with Born charges found by perturbation theory with r²SCAN.", "The strongest bonds set the cubic forces' share, which says little of a loosely held atom.", "The carriers' medians are weighted by the heat that each mode carries, and that of the free path needn't be the product of the other two. These medians follow whichever modes still carry the heat, so more scattering can raise them.", "Branches are counted from the lowest at each wavevector.", "The phonons' mesh has 1,155 wavevectors, and a listed mode's share of the heat is that of all its equivalent wavevectors together. The modes nearest Γ also stand for the longer waves that the mesh misses, so their shares, and those of the lowest frequencies, depend on the mesh. The four-phonon rates are sampled at random, so the lifetime and share of a mode that is scattered mostly that way can be far off.", "Tunnelling between branches is in the conductivity, and is left out of the shares of the heat and of the medians.", "The grains' walls are taken to scatter every phonon. The values by axis within one grain have the bulk crystal's tunnelling.", "An element's sites are numbered in the order in which the structure lists them.", "Wavevectors q are in the reciprocal axes of the conventional cell.", "The values leave out spin–orbit coupling.", "The remaining notes are on the crystal's structure and ground state.", "The ground state's two gaps alone don't show whether spin–orbit coupling has inverted the bands.", "With spin–orbit coupling a gap in r²SCAN+rVV10 is usually too narrow, unless the bands are inverted, so it needn't be nearer the real one than the gap without."], "caution": "The crystal's structure or ground state is in some doubt; see the notes after the results.", "structure": {"cell": {"a": 4.439, "b": 8.916, "c": 6.302}, "sites": [["Hg", "2a", 0, 0.1388, 0], ["Zn", "2a", 0, 0.6185, -0.0003], ["Te", "2a", 0, 0.3907, 0.2679], ["Te", "2a", 0, 0.8652, 0.2264]], "relaxed_in": "r²SCAN+rVV10", "starting_structure": "a calculated one from the Alexandria database"}, "values": {"conductivity_W_per_m_K": 1.1, "conductivity_by_axis_W_per_m_K": {"a": 1.3, "b": 0.82, "c": 1.1}, "isotopically_pure_conductivity_W_per_m_K": 1.1, "conductivity_in_100_nm_grains_W_per_m_K": 0.7, "conductivity_by_axis_within_one_100_nm_grain_W_per_m_K": {"a": 0.94, "b": 0.53, "c": 0.62}, "frequency_below_which_heat_is_carried_in_100_nm_grains_cm-1": {"50%": 41, "90%": 84}, "percent_of_heat_by_the_lowest_three_branches_in_100_nm_grains": 35, "lattice_thermal_diffusivity_mm2_per_s": 0.84, "isochoric_heat_capacity_MJ_per_m3_K": 1.29, "heat_carriers": {"median_free_path_nm": 25, "median_speed_km_per_s": 1.5, "median_lifetime_ps": 17, "percent_of_heat_capacity_that_carries_half_the_heat": 0.5}, "frequency_below_which_heat_is_carried_cm-1": {"50%": 18, "90%": 76}, "percent_of_heat_by_frequency_cm-1": {"0 to 10": 21, "10 to 20": 31, "20 to 30": 8, "30 to 40": 6, "40 to 50": 7, "50 to 60": 6, "60 to 70": 7, "70 to 80": 6, "80 to 90": 4, "over 90": 4}, "percent_of_heat_by_branch": {"1": 23, "2": 26, "3": 7, "4": 2, "5": 4, "6": 4, "7 to 24": 32}, "modes_that_carry_the_most_heat": [{"branch": 2, "at": "q = (1/15, 0, 0)", "equivalent_wavevectors": 2, "frequency_cm-1": 10, "speed_km_per_s": 1.9, "lifetime_ps": 300, "percent_of_heat": 5.4}, {"branch": 2, "at": "q = (0, 0, 1/11)", "equivalent_wavevectors": 2, "frequency_cm-1": 9, "speed_km_per_s": 1.7, "lifetime_ps": 310, "percent_of_heat": 4.6}, {"branch": 1, "at": "q = (0, 0, 1/11)", "equivalent_wavevectors": 2, "frequency_cm-1": 9, "speed_km_per_s": 1.8, "lifetime_ps": 230, "percent_of_heat": 3.5}, {"branch": 2, "at": "q = (0, 1/7, 0)", "equivalent_wavevectors": 2, "frequency_cm-1": 11, "speed_km_per_s": 1.9, "lifetime_ps": 170, "percent_of_heat": 3.4}, {"branch": 1, "at": "q = (1/15, 1/7, 1/11)", "equivalent_wavevectors": 8, "frequency_cm-1": 11, "speed_km_per_s": 1.3, "lifetime_ps": 110, "percent_of_heat": 3.0}, {"branch": 2, "at": "q = (1/15, 0, 1/11)", "equivalent_wavevectors": 4, "frequency_cm-1": 10, "speed_km_per_s": 1.5, "lifetime_ps": 140, "percent_of_heat": 2.8}, {"branch": 1, "at": "q = (0, 1/7, 1/11)", "equivalent_wavevectors": 4, "frequency_cm-1": 10, "speed_km_per_s": 1.3, "lifetime_ps": 180, "percent_of_heat": 2.6}, {"branch": 2, "at": "q = (0, 1/7, 1/11)", "equivalent_wavevectors": 4, "frequency_cm-1": 10, "speed_km_per_s": 1.4, "lifetime_ps": 140, "percent_of_heat": 2.4}], "heat_capacity_weighted_anharmonic_linewidth_percent_of_frequency": 3.8, "that_linewidth_without_four_phonon_scattering_percent": 2.4, "cubic_forces_at_classical_thermal_displacements_percent_of_harmonic": 25, "four_phonon_percent_of_heat_carrying_phonons_scattering": 36, "tunnelling_percent_of_conductivity": 7}, "ground_state": {"method": "r²SCAN+rVV10", "program": "dft", "energy_above_hull_meV_per_atom": 8, "magnetic_order": "none"}, "notes_on_the_results": {"notes": ["The conductivity would be 78% higher without four-phonon scattering, and 1% lower in the relaxation-time approximation. The rise without four-phonon scattering is more than those collisions' share suggests, partly since it rests on modes with little other scattering, which are sampled coarsely.", "Our own correction for the longest sound waves, which phono3py's mesh samples poorly, gives 15% of the conductivity.", "Tunnelling isn't calculated again for the mean values without four-phonon scattering, with one isotope of each element and in grains, but is held at 0.07 W/(m K).", "By the fitted force constants, the lowest optical mode at Γ is 18 cm⁻¹, moving the atoms mostly along a, with 76% of its kinetic energy on Hg and 24% on Te (24% on Te2); and the lowest mode of the waves that double the cell, at q = (0, 1/2, 0), is 15 cm⁻¹, moving the atoms mostly along a, with 68% of its kinetic energy on Hg and 30% on Te (24% on Te2). Under 40 cm⁻¹ the fit can be off by tens of cm⁻¹, and can hide a weak instability.", "A separate calculation of its harmonic spectrum, by frozen waves, found no imaginary mode at its own wavevectors.", "The remaining notes are on the crystal's structure and ground state.", "Another structure of this formula, one built by analogy in space group I-42d, lies 6 meV per atom below the crystal.", "In r²SCAN+rVV10, a gap as narrow as this crystal's is often half the real one, or less."]}, "run_times": {"this_property": ["Drawing of randomly displaced supercells: 2 s on 4 vCPUs (AMD EPYC).", "r²SCAN+rVV10 single point, 182 runs: from 14 s (32 atoms, 18 k-points) to 97 s (40 atoms, 48 k-points) on 16 vCPUs, summing to 1.7 h.", "r²SCAN DFPT permittivity and Born charges with their ground state (8 atoms, 144 k-points, further k-points of its own for the field's response): 94 s on 16 vCPUs (AMD EPYC).", "phono3py and FourPhonon, phonon Boltzmann transport with three-phonon scattering and randomly sampled four-phonon processes, after a fit of force constants to given forces (8 atoms, 1,155 three-phonon q-points): 2.9 min on 16 vCPUs (AMD EPYC).", "Together these used 29 vCPU-hours."]}}